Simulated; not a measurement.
{"material": "amorphous Al₀.₇Si₀.₃O₁.₂N₀.₃ on GaN", "family": "amorphous insulators on GaN and silicon carbide", "design": {"channel": "GaN", "host": "Al", "guest": "Si", "share": 0.3, "nitrogen": 0.2}, "what": "one cell of amorphous Al₀.₇Si₀.₃O₁.₂N₀.₃", "formula": "Al35N15O60Si15", "method": "Quenched from the melt with the learned potential PET-MAD, which also gave the vibrations, and relaxed with its cell in r²SCAN (our DFT code). The gap with vibrations is from one snapshot, so its difference from the gap at rest is noisy. A gap is at Γ. It passes over one filled level for every 20 anions, and up to as many empty ones that are spread over fewer than ten atoms. Our DFT code is version 0.2.0, and VASP is version 6.6.1, in our patched build r10. PET-MAD gives forces in two ways, as the gradient of its energy and by a quicker direct prediction, which needn't agree with it. This cell was quenched with the gradient, and the glasses in the method's own check against measurements with the direct forces. The optical permittivity is from r²SCAN in VASP.", "check_against_measurements": {"summary": "Barriers for holes were compared with 18 photoemission values from three groups, mostly of simple oxides on GaN. A change of insulator within one group's values was 0.63 eV off, against 1.03 eV for predicting no change, but among the metal oxides alone it was hardly better than predicting no change. Barriers for electrons failed the same check (1.6 eV off, no better than no change), and oxynitrides, the interface's own dipole and the other properties are unchecked.", "properties": {"barrier for holes": {"bar": "missed, with an error in a change of 0.63 eV, where 0.5 was allowed and predicting no change gives 1.03", "least_change_taken_as_resolved": "0.65 eV"}}, "failed": {"barrier for electrons": "an error in a change of 1.63 eV, against a bar of 0.50 and 1.60 for predicting no change"}}, "known_limit": "Against 12 measured cases on GaN and SiC, ten of this method's conduction edges were within about 0.8 eV, as often high as low. MgO's was about 3 eV too low, and that of an oxide of Al and Ti 1.5 eV too high. So a change in the barrier for electrons between insulators was no better than predicting none.", "caveats": ["By our own rule, a cell is partly crystallised if its cations' strongest Bragg peak is over half a perfect crystal's. Glassy ones have 0.15 to 0.4 of it, and some lie between.", "The hybrid's gaps of these glasses can miss those of real films by about 2 eV either way. Silica's is 9.9 eV against a measured 8.9 (Afanas'ev and Stesmans, 2000), and MgO's barriers on GaN are 2.3 eV for holes and 0.1 for electrons, against a measured 1.2 and 2.8 (Supardan and colleagues, 2019)."], "quench_ps": 14.1, "partly_crystallised": false, "density_g_cm3": 2.812, "optical_permittivity_zz": 2.845, "gap_ev": {"r2scan": 3.909, "hse06": 4.847, "dielectric_dependent_pbe0": 6.516, "dielectric_dependent_pbe0_with_vibrations": 6.49}, "cations": {"Al": {"anions_around": 4.2, "median_bond_angstrom": 1.811}, "Si": {"anions_around": 4.067, "median_bond_angstrom": 1.664}}, "largest_force_left_ev_angstrom": 0.026, "structure_from_learned_potential": {"lattice_angstrom": [[11.442, 0.0, 0.0], [0.0, 11.442, 0.0], [0.0, 0.0, 11.442]], "sites_fractional": [["O", 0.5571, 0.7458, 0.0545], ["O", 0.1849, 0.7593, 0.8597], ["O", 0.9498, 0.9679, 0.528], ["N", 0.5049, 0.0212, 0.87], ["Al", 0.4515, 0.5506, 0.7673], ["O", 0.6852, 0.3144, 0.8838], ["Al", 0.5371, 0.0805, 0.7275], ["O", 0.8273, 0.155, 0.5412], ["Al", 0.3546, 0.972, 0.8569], ["O", 0.8856, 0.6938, 0.7008], ["O", 0.2094, 0.5213, 0.5186], ["O", 0.8708, 0.759, 0.4814], ["Al", 0.684, 0.0917, 0.5188], ["N", 0.2904, 0.9348, 0.7166], ["Al", 0.9822, 0.1223, 0.5175], ["O", 0.4818, 0.4229, 0.8452], ["Al", 0.87, 0.9003, 0.4033], ["Al", 0.1078, 0.4096, 0.5997], ["Al", 0.1708, 0.8342, 0.7255], ["Al", 0.478, 0.6566, 0.3772], ["Si", 0.7566, 0.7562, 0.7466], ["Si", 0.5246, 0.2976, 0.3974], ["Si", 0.8139, 0.1784, 0.6825], ["Al", 0.3331, 0.5205, 0.2484], ["O", 0.395, 0.8576, 0.1793], ["Al", 0.3549, 0.8951, 0.3302], ["Si", 0.9785, 0.0461, 0.0269], ["O", 0.0592, 0.009, 0.1322], ["Al", 0.5475, 0.9118, 0.4686], ["O", 0.0719, 0.3214, 0.0924], ["O", 0.2513, 0.0021, 0.2625], ["Al", 0.5384, 0.1038, 0.2686], ["O", 0.3833, 0.5329, 0.3968], ["N", 0.2709, 0.9612, 0.9861], ["Si", 0.4317, 0.7387, 0.117], ["O", 0.8151, 0.5105, 0.808], ["Al", 0.9713, 0.5302, 0.2846], ["Al", 0.2112, 0.4275, 0.8118], ["O", 0.5941, 0.1779, 0.4335], ["O", 0.807, 0.8871, 0.7089], ["O", 0.0524, 0.4018, 0.3164], ["O", 0.036, 0.1425, 0.3599], ["Al", 0.8437, 0.5932, 0.4954], ["Al", 0.318, 0.0261, 0.1216], ["N", 0.7061, 0.956, 0.0652], ["O", 0.6508, 0.7138, 0.6626], ["O", 0.1171, 0.7626, 0.5685], ["N", 0.4937, 0.9983, 0.5947], ["O", 0.4745, 0.0658, 0.1251], ["O", 0.1706, 0.5093, 0.9615], ["N", 0.0439, 0.2769, 0.5321], ["Al", 0.2488, 0.6305, 0.9176], ["Si", 0.6134, 0.6018, 0.5731], ["O", 0.8646, 0.2856, 0.3642], ["O", 0.4464, 0.2151, 0.7289], ["N", 0.7265, 0.7638, 0.8936], ["O", 0.8405, 0.9661, 0.2685], ["O", 0.4628, 0.2409, 0.2748], ["N", 0.4238, 0.3322, 0.5006], ["Si", 0.7715, 0.0403, 0.1719], ["N", 0.9106, 0.9405, 0.9483], ["Si", 0.9745, 0.6864, 0.0508], ["Al", 0.4073, 0.2883, 0.8697], ["Si", 0.7957, 0.8542, 0.9977], ["O", 0.7019, 0.9481, 0.4639], ["Si", 0.0031, 0.291, 0.3892], ["O", 0.5241, 0.6485, 0.8555], ["N", 0.474, 0.5513, 0.6095], ["Al", 0.8191, 0.4887, 0.0584], ["O", 0.2959, 0.1368, 0.5809], ["O", 0.9836, 0.5391, 0.5446], ["O", 0.8728, 0.1291, 0.0989], ["O", 0.4387, 0.6387, 0.2215], ["N", 0.2526, 0.2933, 0.8873], ["O", 0.678, 0.1279, 0.6804], ["O", 0.912, 0.103, 0.7438], ["Si", 0.3573, 0.2592, 0.6166], ["O", 0.8331, 0.5271, 0.3509], ["Al", 0.1412, 0.7088, 0.2391], ["Al", 0.9171, 0.9632, 0.7941], ["Al", 0.9191, 0.2824, 0.0819], ["Al", 0.3951, 0.2715, 0.1342], ["O", 0.4509, 0.7984, 0.4214], ["N", 0.6702, 0.5331, 0.0128], ["O", 0.6796, 0.13, 0.2222], ["Al", 0.9513, 0.5743, 0.7856], ["Al", 0.1683, 0.2274, 0.0002], ["O", 0.0428, 0.1463, 0.9539], ["Al", 0.0992, 0.6222, 0.493], ["O", 0.619, 0.3912, 0.3528], ["N", 0.2759, 0.3781, 0.6542], ["Al", 0.195, 0.8292, 0.0024], ["O", 0.2402, 0.7717, 0.3388], ["O", 0.2762, 0.939, 0.4812], ["O", 0.4825, 0.9909, 0.3496], ["Al", 0.5653, 0.0106, 0.013], ["Si", 0.8017, 0.3758, 0.8384], ["O", 0.3399, 0.4069, 0.1574], ["Al", 0.766, 0.3877, 0.3138], ["O", 0.0459, 0.6509, 0.3496], ["N", 0.0931, 0.7598, 0.0984], ["Si", 0.3591, 0.4701, 0.5382], ["O", 0.8378, 0.3093, 0.7196], ["O", 0.3248, 0.7079, 0.0271], ["Si", 0.6232, 0.664, 0.9532], ["O", 0.2747, 0.1773, 0.1046], ["Al", 0.936, 0.8265, 0.6125], ["O", 0.6138, 0.6483, 0.4384], ["O", 0.8106, 0.3704, 0.1618], ["O", 0.0295, 0.8869, 0.7267], ["Al", 0.5859, 0.4022, 0.9586], ["O", 0.9747, 0.6536, 0.9139], ["O", 0.0455, 0.898, 0.3524], ["Al", 0.1157, 0.4724, 0.0985], ["Al", 0.0968, 0.0227, 0.2755], ["O", 0.3015, 0.5626, 0.7952], ["O", 0.1936, 0.5652, 0.2042], ["O", 0.732, 0.5254, 0.5746], ["Si", 0.3426, 0.0008, 0.5944], ["O", 0.8859, 0.3709, 0.9577], ["N", 0.9625, 0.5512, 0.1228], ["O", 0.0712, 0.4741, 0.7442], ["O", 0.4894, 0.2858, 0.0104], ["O", 0.8523, 0.7567, 0.0864], ["Al", 0.1576, 0.8507, 0.4441]]}, "structure_after_r2scan": {"lattice_angstrom": [[11.122, -0.111, -0.129], [-0.111, 11.63, -0.088], [-0.129, -0.088, 11.578]], "sites_fractional": [["O", 0.5667, 0.7362, 0.0607], ["O", 0.1927, 0.7577, 0.8549], ["O", 0.9544, 0.9675, 0.5314], ["N", 0.5024, 0.0337, 0.8726], ["Al", 0.4534, 0.544, 0.7657], ["O", 0.6849, 0.3129, 0.8793], ["Al", 0.5382, 0.0867, 0.7314], ["O", 0.8294, 0.1519, 0.5457], ["Al", 0.3502, 0.9771, 0.8566], ["O", 0.8859, 0.6954, 0.704], ["O", 0.2119, 0.5227, 0.5212], ["O", 0.8697, 0.759, 0.4814], ["Al", 0.6765, 0.0915, 0.5271], ["N", 0.2922, 0.939, 0.7132], ["Al", 0.9867, 0.1216, 0.518], ["O", 0.4792, 0.4189, 0.8438], ["Al", 0.8678, 0.9025, 0.4063], ["Al", 0.1001, 0.4139, 0.5966], ["Al", 0.1748, 0.8315, 0.722], ["Al", 0.4793, 0.6573, 0.3789], ["Si", 0.756, 0.7555, 0.7503], ["Si", 0.5217, 0.2952, 0.3979], ["Si", 0.8241, 0.1763, 0.6856], ["Al", 0.3403, 0.5162, 0.2467], ["O", 0.4008, 0.8515, 0.181], ["Al", 0.3562, 0.8935, 0.3254], ["Si", 0.9714, 0.0516, 0.0325], ["O", 0.0614, 0.016, 0.1322], ["Al", 0.5488, 0.9118, 0.4709], ["O", 0.0764, 0.3361, 0.0932], ["O", 0.2523, 0.0015, 0.2596], ["Al", 0.5323, 0.1027, 0.273], ["O", 0.3847, 0.5313, 0.3958], ["N", 0.2669, 0.9608, 0.9838], ["Si", 0.4387, 0.7352, 0.1206], ["O", 0.8104, 0.507, 0.8023], ["Al", 0.9747, 0.5238, 0.2845], ["Al", 0.2081, 0.4272, 0.8074], ["O", 0.5938, 0.18, 0.436], ["O", 0.804, 0.8852, 0.7108], ["O", 0.0527, 0.3978, 0.3211], ["O", 0.0364, 0.1398, 0.3621], ["Al", 0.8401, 0.5922, 0.4872], ["Al", 0.3038, 0.0346, 0.1182], ["N", 0.7001, 0.956, 0.0672], ["O", 0.6474, 0.7096, 0.6662], ["O", 0.1238, 0.7623, 0.5675], ["N", 0.4997, 0.0055, 0.5938], ["O", 0.4657, 0.0689, 0.1274], ["O", 0.1741, 0.5134, 0.9564], ["N", 0.0424, 0.277, 0.5313], ["Al", 0.2571, 0.6304, 0.9094], ["Si", 0.6147, 0.5992, 0.5747], ["O", 0.8587, 0.2794, 0.3629], ["O", 0.4442, 0.2164, 0.7258], ["N", 0.7252, 0.7631, 0.8945], ["O", 0.8353, 0.9661, 0.2725], ["O", 0.4546, 0.2356, 0.2776], ["N", 0.4195, 0.3314, 0.4988], ["Si", 0.7662, 0.0392, 0.1773], ["N", 0.907, 0.9473, 0.948], ["Si", 0.9723, 0.6895, 0.0525], ["Al", 0.404, 0.2845, 0.8662], ["Si", 0.792, 0.8579, 0.9986], ["O", 0.7053, 0.9507, 0.4687], ["Si", 0.0012, 0.2874, 0.39], ["O", 0.5209, 0.6427, 0.8596], ["N", 0.4741, 0.548, 0.61], ["Al", 0.8215, 0.4837, 0.0602], ["O", 0.2911, 0.1358, 0.578], ["O", 0.9836, 0.5401, 0.5393], ["O", 0.8668, 0.1279, 0.1072], ["O", 0.4429, 0.6381, 0.2243], ["N", 0.2453, 0.2942, 0.8821], ["O", 0.6831, 0.13, 0.6876], ["O", 0.9238, 0.0997, 0.7445], ["Si", 0.3523, 0.2598, 0.6131], ["O", 0.8317, 0.5208, 0.3461], ["Al", 0.1447, 0.7043, 0.2377], ["Al", 0.9203, 0.9625, 0.7949], ["Al", 0.9241, 0.2777, 0.0723], ["Al", 0.4, 0.2703, 0.133], ["O", 0.4538, 0.7975, 0.4216], ["N", 0.6731, 0.5296, 0.0105], ["O", 0.6743, 0.1298, 0.2234], ["Al", 0.9483, 0.5764, 0.7863], ["Al", 0.1644, 0.2424, 0.0015], ["O", 0.0227, 0.1669, 0.9716], ["Al", 0.1031, 0.6231, 0.4925], ["O", 0.6155, 0.3875, 0.3478], ["N", 0.2723, 0.3767, 0.6517], ["Al", 0.2026, 0.8228, 0.0015], ["O", 0.2396, 0.7759, 0.3382], ["O", 0.2783, 0.9402, 0.4787], ["O", 0.485, 0.9885, 0.3519], ["Al", 0.5604, 0.0206, 0.0165], ["Si", 0.8042, 0.3756, 0.8364], ["O", 0.3569, 0.4078, 0.1539], ["Al", 0.7646, 0.3805, 0.3067], ["O", 0.0508, 0.6466, 0.3486], ["N", 0.0986, 0.7593, 0.0993], ["Si", 0.3575, 0.4679, 0.537], ["O", 0.8507, 0.3049, 0.7261], ["O", 0.3303, 0.7072, 0.0245], ["Si", 0.626, 0.659, 0.9556], ["O", 0.2687, 0.1832, 0.1016], ["Al", 0.9311, 0.8272, 0.6139], ["O", 0.6184, 0.6467, 0.4426], ["O", 0.8143, 0.3649, 0.1574], ["O", 0.031, 0.883, 0.7285], ["Al", 0.587, 0.3994, 0.9564], ["O", 0.9702, 0.6518, 0.9178], ["O", 0.0408, 0.8985, 0.3523], ["Al", 0.1143, 0.4842, 0.0896], ["Al", 0.0937, 0.021, 0.2777], ["O", 0.3003, 0.5596, 0.788], ["O", 0.1985, 0.5635, 0.2015], ["O", 0.7349, 0.5248, 0.5743], ["Si", 0.3432, 0.0045, 0.5925], ["O", 0.8893, 0.3754, 0.957], ["N", 0.9623, 0.5566, 0.1248], ["O", 0.0661, 0.4768, 0.7414], ["O", 0.4901, 0.2821, 0.007], ["O", 0.8527, 0.7645, 0.0863], ["Al", 0.1555, 0.8508, 0.4437]]}, "run_times": ["r²SCAN and HSE06 on the channel's crystal in our DFT code (4 atoms): 11 s on 16 vCPUs (Intel Xeon).", "melt and quench of the insulator on the channel with PET-MAD, 10 runs (309 atoms): 877 to 7,105 s each on 16 vCPUs (AMD EPYC, Intel Xeon).", "r²SCAN relaxation of the stack in our DFT code, 10 runs (399 atoms): 389 to 1,146 s each on 16 vCPUs (AMD EPYC, Intel Xeon).", "melt, quench and vibrations of the glass with PET-MAD, on its energy's gradient, 6 runs (125 atoms): 3,963 to 4,292 s each on 4 vCPUs (AMD EPYC).", "r²SCAN relaxation of the glass in our DFT code, 6 runs (125 atoms): 87 to 322 s each on 16 vCPUs (AMD EPYC).", "levels of the glass in our DFT code, once with HSE06 and twice with dielectric-dependent PBE0, 6 runs (125 atoms): 143 to 251 s each on 16 vCPUs (AMD EPYC, Intel Xeon)."]}